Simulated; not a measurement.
{"formula": "Sr3Ta6Si4O26", "space_group": "P-62m", "property": "point defect", "of": {"defect": "Al on Si's site"}, "method": {"name": "r²SCAN supercell at one k-point, searched from several starting structures in PBEsol, relaxed in VASP, given its energies by single points in our DFT code, corrected for its size, and set against HSE06's band edges", "program": "VASP 6.6.1 for the supercells' structures, with our DFT code for their energies, our DFT code for the band edges and the permittivity, and pydefect 0.10.1 for the correction", "known_error": "Twenty-four acceptors' levels were 0.26 eV from measured ones on average, and mostly too deep, and localised holes were up to 0.8 eV too deep; formation energies were 0.5 eV off for Schottky and Frenkel pairs, nearly all in halides, and a like calculation of neutral oxygen vacancies was 0.8 eV off. All those tests but the oxygen vacancies' had VASP's energies for the supercells, and not our DFT code's. The cells weren't relaxed again in our DFT code, which would usually change the energies only slightly. A capture's relaxation and emission peak are more sensitive to that."}, "notes": ["Charges from +1 to −1 were calculated, in a supercell of 117 atoms whose images lie 11.7 Å apart. There, at one mean-value k-point, away from Γ, VASP relaxed eight defect structures with PBEsol, and then, with r²SCAN, the best at each charge that the defect held. A relaxation stops, often at its first step in the second functional, once it is predicted to gain under 4 meV more in the first or 8 meV in the second, and that gain is counted. One that runs out of steps may have up to 50 meV left. The size correction (after Kumagai and Oba) uses a static permittivity of 30 to 71 by axis.", "Only the nearest neighbours are listed, so longer bonds may be left out. In such a compound of Ta, HSE06's gap may be too wide as well as too narrow, and the levels' depths err with it. The edges' error also passes into the formation energies of charged states, and of those with a shallow or localised carrier.", "The remaining notes are on the crystal's structure and ground state.", "In a wide-gap oxide of Ti, V, Nb, Ta, Mo or W, the gap in r²SCAN is typically 0 to 15% below the measured edge of absorption, by our tests."], "caution": "Some of these results are doubtful; see the notes after them.", "structure": {"cell": {"a": 8.932, "c": 7.633}, "sites": [["Sr", "3f", 0.3993, 0, 0], ["Ta", "6i", 0.7616, 0, 0.255], ["Si", "4h", "1/3", "2/3", 0.2891], ["O", "2d", "1/3", "2/3", 0.5], ["O", "3f", 0.7848, 0, 0], ["O", "3g", 0.713, 0, 0.5], ["O", "6i", 0.187, 0, 0.2713], ["O", "12l", 0.1774, 0.6868, 0.2061]], "relaxed_in": "r²SCAN", "starting_structure": "a measured one from the Crystallography Open Database"}, "values": {"host_band_gap_eV": 4.71, "stable_charges": [0, -1], "further_charges_may_be_stable": true, "transition_levels": [{"charges": "0/-1", "above_valence_band_eV": 1.23, "below_conduction_band_eV": 3.47, "kind": "hole localised at the defect"}], "formation_energy_with_fermi_level_at_valence_band_top_eV": {"0": 1.84, "-1": 3.08}, "formation_energy_with_fermi_level_in_mid_gap_eV": 0.72, "growth_for_these_energies": {"favours_the_defect": "most", "chemical_potentials_from_elements_at_0_K_eV": {"Al": -6.64, "Si": -6.86}, "in_equilibrium_with": ["O₂ gas at 1000 K and 1 bar", "solid SiO₂ from the Materials Project", "solid Al₂SiO₅ from the Materials Project"]}, "unpaired_electrons": {"0": 1, "-1": 0}, "capture_of_a_carrier": {"charge_before": 0, "captures": "electron", "zero_phonon_line_eV": 3.47, "relaxation_energy_eV": 1.61, "mean_phonon_energy_meV": 57, "huang_rhys_factor": 28.0, "classical_barrier_to_nonradiative_capture_eV": 0.54, "emission_peak_if_radiative_eV": 1.87, "emission_width_at_300_K_eV": 0.8}}, "ground_state": {"method": "r²SCAN", "program": "our DFT code", "energy_above_hull_meV_per_atom": 5, "magnetic_order": "none"}, "notes_on_the_results": {"notes": ["Aligned by the mean electrostatic potential, HSE06's valence-band top lies 0.74 eV below r²SCAN's, and its conduction-band bottom 0.26 eV above r²SCAN's, whose gap is 3.70 eV with the supercell's settings. These values leave out spin–orbit coupling, which narrows the ground state's gap by 0.04 eV. Unless it is said below, a deep level stays put while those edges move, so its depth changes by that edge's shift.", "The formation energies and levels are from single points in our DFT code with r²SCAN, at the same k-point, on the structures that VASP relaxed: the perfect cell's and the defect's at a charge of −1, and also as the trapped hole distorts it. The elements' energies are our DFT code's too, as the chemical potentials are. The structures, the spins, the orbitals that decide which states count and the relaxation that follows a capture are VASP's. So are r²SCAN's own gap and band edges above, and the energy by which the perfect crystal traps a carrier, which therefore compares only roughly with the energies here.", "At the level (0/−1) the hole is localised on a single O (one with 2 Sr and 2 Ta neighbours). Its energy is taken from the orbital that it empties, in the distorted cell with that orbital filled, since r²SCAN would spread it out, and moves with the valence-band top from r²SCAN to HSE06. It isn't known whether the defect can turn positive, since no starting structure put a second hole into the first one's distortion.", "At a charge of −1, it has 4 O at 1.69 to 1.74 Å, where Si had 4 O at 1.62 Å. At a charge of 0 the defect has the localised hole. 74% of its orbital is on one O, with 9% on another O nearby. The first O's 2 bonds to Ta, of 1.95 to 1.98 Å, lengthen by between 0.13 and 0.17 Å, and its 2 bonds to Sr, of 2.97 to 3.18 Å, change by between −0.34 and +0.40 Å. The O moves 0.35 Å relative to those neighbours.", "These energies put the crystal 5 meV per atom above its competing phases of other formulas, which is within the functional's error, so it is taken as level with them, which narrows the chemical potentials' range or fixes them.", "At a charge of 0 the defect can capture an electron from the conduction-band bottom, which frees 3.47 eV. The atoms then move, by 4.7 amu^½ Å in mass-weighted distance, and give 1.61 eV to phonons, so the emission peaks at 1.87 eV. Of that relaxation, 0.38 eV is the correction for the cell's size, mostly for the ions' polarisation beyond it. The motion and its forces are only those within the cell. By the forces that set off that motion, the phonons' mean energy is 57 meV, and so the Huang–Rhys factor is 28. That makes the band 0.72 eV wide at half its height in the cold, and 0.80 eV at 300 K. The two states' parabolas cross 0.54 eV up, which is the classical barrier to capture without light. Any error in HSE06's gap passes into these energies. Stiff modes rule the phonons' mean energy, so the Huang–Rhys factor is a lower bound. In our tests in GaN, this method's emission peaks were 0.15 to 0.9 eV too low.", "By this method a hole also traps itself in the perfect crystal, by 1.05 eV, so no more than the rest of its depth binds it to the defect.", "O₂ is taken as no richer than at 1000 K and 1 bar, and all else is at 0 K. With the Fermi level less than 1.63 eV below the conduction-band bottom its energy is below zero, so it would form until it had pushed the Fermi level back."]}, "run_times": {"this_property": ["Our DFT code, HSE06 single point (39 atoms, 3×3×3 k-mesh): 2.5 min on 16 vCPUs (AMD EPYC).", "Our DFT code, r²SCAN single point with band energies (39 atoms, 4×4×4 k-mesh, bands at 4 k-points): 16 s on 16 vCPUs (AMD EPYC).", "Our DFT code, r²SCAN DFPT Γ-point phonons, permittivity and Born charges with their ground state (39 atoms, 3×3×3 k-mesh, further k-points of its own for the field's response): 2.7 min on 16 vCPUs (AMD EPYC).", "pydefect, finite-size charge corrections, 13 runs: 2 to 5 s each on 4 vCPUs (AMD EPYC), summing to 41 s.", "Our DFT code, r²SCAN single point, 3 runs (117 atoms, 1 k-point): from 82 s to 2.3 min (both of those: charged cell) on 4 vCPUs (Intel Xeon), summing to 5.3 min.", "Our DFT code, r²SCAN single point with band energies (39 atoms, 4×4×4 k-mesh, bands at 13 k-points): 69 s on 4 vCPUs (Intel Xeon).", "Its runs, timed or not, include those on the perfect crystal, and any on an element, but not those behind its hull of competing phases."]}}